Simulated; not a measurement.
{"formula": "CuAu2F8", "space_group": "P2_1/c", "property": "electric field gradients and quadrupole couplings", "method": {"name": "r²SCAN+U (U = 3 eV on Cu)", "program": "dft", "known_error": "These runs use the DFT code's usual PAW data, as the ground state did."}, "notes": ["The gradients are for atoms at rest. Vzz is the tensor's principal value of largest size. A coupling is the size of eQVzz/h, for the isotope's tabulated quadrupole moment Q (Stone, IAEA, INDC(NDS)-0833, 2021). A site's number counts its element's sites in the structure's order.", "Spin–orbit coupling is left out, which can move the gradients at and beside Au. In our tests it moved some heavy elements' by next to nothing, and Bi's in Bi₂Se₃ by over half.", "The gradients are those of the magnetic state, whose order, uneven filling of the orbitals or slight distortion can give a site a gradient or an asymmetry that the structure's symmetry forbids. Where it makes a site's atoms differ, the largest is given. An NQR line leaves out the hyperfine field of that order, which would split it.", "The remaining notes are on the crystal's structure and ground state.", "In our tests on five chlorides and bromides, the gap in r²SCAN with a U was up to 1.5 eV too narrow. We have tested no fluoride, whose gap may be several eV too narrow.", "With spin–orbit coupling a gap in r²SCAN+U is usually too narrow, so it needn't be nearer the real one than the gap without.", "r²SCAN+U can choose the wrong magnetic order, or give one to a crystal that really has none.", "Where Cu is beyond divalent, the gap and the moments can be false: r²SCAN with a U gave both to LaCuO₃, whose films are paramagnetic metals (Wang et al., arXiv:2504.07369, 2025)."], "caution": "The crystal's structure or ground state is in some doubt; see the notes after the results.", "values": {"sites": {"Cu": {"Vzz_1e21_V_per_m2": -26.0, "asymmetry": 0.23, "isotope": "63Cu", "quadrupole_coupling_size_MHz": 138, "highest_NQR_line_MHz": 69.7}, "Au": {"Vzz_1e21_V_per_m2": -28.2, "asymmetry": 0.12, "Vzz_axis": "at 90° to its shortest bond (to F)", "isotope": "197Au", "quadrupole_coupling_size_MHz": 373, "highest_NQR_line_MHz": 187}, "F1": {"Vzz_1e21_V_per_m2": 19.9, "asymmetry": 0.42}, "F2": {"Vzz_1e21_V_per_m2": 26.3, "asymmetry": 0.1}, "F3": {"Vzz_1e21_V_per_m2": 23.3, "asymmetry": 0.17}, "F4": {"Vzz_1e21_V_per_m2": 20.3, "asymmetry": 0.35}}}, "structure": {"cell": {"a": 5.321, "b": 10.872, "c": 7.61, "beta": 136.65}, "sites": [["Cu", "2a", 0, 0, 0], ["Au", "4e", 0.2345, 0.1829, 0.7603], ["F", "4e", 0.0851, 0.027, 0.7927], ["F", "4e", 0.0805, 0.7263, 0.2488], ["F", "4e", 0.3748, 0.162, 0.2282], ["F", "4e", 0.4485, 0.5918, 0.7437]], "relaxed_in": "r²SCAN+U (U = 3 eV on Cu)", "starting_structure": "a guess, made by putting other elements into another crystal's structure, and relaxing or resizing it with learned potentials"}, "ground_state": {"method": "r²SCAN+U", "program": "dft", "energy_above_hull_meV_per_atom": 0, "magnetic_order": "ferromagnetic", "kind_of_order_is_decided_in_this_method": false}, "notes_on_the_results": {"notes": ["Among the atoms of Au, Vzz lies along 2 different directions.", "By Löwdin's projections in the DFT code, Au's d orbitals hold 8.82 electrons, and dxy + dx²−y² − (dxz + dyz)/2 − dz² is −0.92, with z along the axis of Vzz. These counts move charge from anions to cations, so they compare only between sites with like neighbours, and to about 0.03 electron. A positive imbalance makes Vzz more positive, but uneven p orbitals, which aren't counted, often outweigh it.", "The gradient at Au is less sure than the known error says. Those of linear gold(I) were 11 to 38% too small, and those of square-planar gold(III) up to 1.9 mm/s off, most of all where the measured one is near zero.", "The remaining notes are on the crystal's structure and ground state.", "The magnetic order is undecided, since the lowest states are too close to rank with confidence.", "The electrons with a U may settle in several states, and this is the lowest that a search found in this cell."]}, "run_times": {"this_property": ["r²SCAN+U single point with electric field gradients (22 atoms, 128 k-points, spin-polarised): 73 s on 16 vCPUs (Intel Xeon).", "r²SCAN+U single point (22 atoms, 128 k-points, spin-polarised): 59 s on 16 vCPUs (AMD EPYC).", "Together these used 35 vCPU-minutes."]}}